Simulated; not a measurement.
{"formula": "NiInPaS3", "space_group": "Cmcm", "property": "Bader charges", "method": {"name": "r²SCAN, with Bader's analysis of the density", "program": "our DFT code", "known_error": "In our tests on over 100 crystals, our DFT code's and VASP's mean charges of an element differed by 0.01 e in the median, and by about 0.3 e at most, in perchlorates, where our DFT code's match a calculation with all the electrons."}, "notes": ["A Bader charge is not an oxidation state: in a salt it's usually smaller, and in an alloy it also counts how the atoms share the space.", "Our own script averages the atoms' charges, and gives any maximum of the density on a bond between two like atoms of a non-metal or metalloid to those atoms.", "The values leave out spin–orbit coupling.", "The remaining notes are on the crystal's structure and ground state.", "Few compounds of Pa have been made, so a missing competing phase is likelier than usual.", "With spin–orbit coupling a gap in r²SCAN is usually too narrow, so it needn't be nearer the real one than the gap without."], "structure": {"cell": {"a": 3.85, "b": 14.111, "c": 10.045}, "sites": [["Ni", "4c", 0, 0.4703, 0.25], ["In", "4c", 0, 0.7474, 0.25], ["Pa", "4a", 0, 0, 0], ["S", "4c", 0, 0.0603, 0.25], ["S", "8f", 0, 0.3761, 0.0688]], "relaxed_in": "r²SCAN", "starting_structure": "a calculated one from the Alexandria database"}, "values": {"mean_charges_e": {"Ni": 0.27, "In": 0.73, "Pa": 2.18, "S": -1.06}, "mean_basin_volumes_Å3": {"Ni": 12.8, "In": 27.8, "Pa": 18.7, "S": 25.7}}, "ground_state": {"method": "r²SCAN", "program": "our DFT code", "energy_above_hull_meV_per_atom": 36, "magnetic_order": "none"}, "notes_on_the_results": {"notes": ["The remaining notes are on the crystal's structure and ground state.", "At its size, the gap in r²SCAN is typically 20 to 40% too narrow, by our tests, and can be under half the real one."]}, "run_times": {"this_property": ["Our DFT code, r²SCAN single point with Bader charges (12 atoms, 144 k-points): 69 s on 4 vCPUs (Intel Xeon)."]}}